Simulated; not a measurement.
{"material": "amorphous Al₅₅Ge₄₀Si₅ oxide", "family": "silicate glasses and oxynitrides", "design": {"base": "Al", "second": "Ge", "second_percent": 40, "third": "Si", "third_percent": 5, "fourth": null, "fourth_percent": 0, "nitrogen": 0}, "nominal_atomic_percent": {"Al": 20.18, "Ge": 14.68, "O": 63.3, "Si": 1.83}, "method": "One cell of this glass, which learned potentials quenched from the melt and DFT then relaxed. One cell's values scatter about the glass's. Springs kept the hot anions from pairing. So fast a quench leaves more disorder than a real glass has, and the composition may really crystallise or unmix. VASP then calculated the cells in r²SCAN+rVV10 at one k-point, without spin. A learned potential proposes how the ions follow a strain or a field, and directions in which it slides are pinned. That can leave one cell's modulus a fifth too high. The moduli are Voigt's averages, an upper bound. Neighbours are counted within 1.32 times the cation's usual distance to its three nearest anions, and their means are over the cations. The mean bond length averages each kind of bond's median. The formation energy is from the elements' crystals and molecules, with no correction. The electrons' responses are plain r²SCAN's. The spectrum is of independent electrons on a finer mesh, with the empty bands raised by HSE06's shift. Tauc's line is fitted where α is 30,000 to 200,000 per cm, and no gap is given where it ends well below the cells' lowest transitions. The index is at 633 nm, from ε∞ in a finite field, with that spectrum's dispersion.", "check_against_measurements": {"summary": "Against measurements on dense films and bulk glasses of oxides and oxynitrides, this method's mean error, and its root-mean-square error in a change, were: density 1% low and 5% (45 cases); Young's modulus 18% low and 21% (29 cases); index 1% high and 3% (34 cases); dielectric constant κ 3% low and 37% (76 cases); Tauc gap 13% low and 23% (31 cases, and 1 with no value). Over amorphous materials of all sorts, they were 1% high and 2% for 50 bond lengths, and 1% high and 13% for 53 coordination numbers. No formation energy or thermal conductivity was compared.", "properties": {"density": {"bar": "met", "least_change_taken_as_resolved": "12%"}, "Young's modulus": {"bar": "missed, with an error in a change of 21% (23% among films), against a bar of 11% and 64% for predicting no change", "least_change_taken_as_resolved": "26%"}, "refractive index": {"bar": "missed, with an error in a change of 4.1% among films, against a bar of 3.5% and 19% for predicting no change", "least_change_taken_as_resolved": "7%"}, "dielectric constant κ": {"bar": "missed, with an error in a change of 37% (45% among films), against a bar of 15% and 90% for predicting no change", "least_change_taken_as_resolved": "57%"}, "Tauc gap": {"bar": "missed, with an error in a change of 23%, against a bar of 9% and 39% for predicting no change", "least_change_taken_as_resolved": "26%"}, "mean bond length": {"bar": "missed, with an error in a change of 2.7% among films, against a bar of 2% and 22% for predicting no change", "least_change_taken_as_resolved": "4%"}, "mean coordination number": {"bar": "missed, with an error in a change of 13% (15% among films), against a bar of 10% and 69% for predicting no change", "least_change_taken_as_resolved": "17%"}}}, "atoms_in_the_cell": {"Al": 20, "Ge": 15, "O": 62, "Si": 1}, "density_g_per_cm3": 3.526, "youngs_modulus_gpa": 88.684, "mean_coordination": 4.25, "mean_bond_length_angstrom": 1.778, "formation_energy_ev_per_atom": -2.506, "bulk_modulus_gpa": 67.5, "shear_modulus_gpa": 34.614, "failures": [], "structure_from_the_learned_potential": {"cubic_cell_side_angstrom": 10.784, "positions_angstrom": {"Al": [[8.114, 7.042, 3.251], [5.245, 6.969, 10.108], [3.134, 0.755, 0.854], [2.571, 7.816, 8.634], [4.428, 4.727, 4.39], [5.399, 9.675, 10.711], [5.895, 7.526, 4.734], [8.279, 0.112, 0.18], [5.29, 1.263, 6.697], [10.468, 5.935, 4.819], [9.13, 4.035, 2.875], [5.065, 6.079, 2.07], [8.049, 5.36, 8.713], [2.329, 2.97, 6.221], [5.816, 9.035, 7.684], [0.512, 4.062, 8.786], [6.814, 2.05, 9.779], [10.509, 7.994, 1.995], [8.037, 7.68, 0.211], [0.839, 0.168, 5.027]], "Ge": [[6.038, 5.857, 7.0], [3.427, 4.856, 8.458], [3.97, 2.026, 8.887], [10.444, 6.669, 7.698], [2.842, 8.39, 0.904], [8.89, 9.304, 8.559], [0.155, 0.315, 1.757], [7.163, 4.562, 0.31], [0.708, 4.922, 1.094], [7.491, 1.421, 4.251], [9.714, 1.339, 8.316], [5.431, 2.649, 2.041], [9.141, 9.255, 4.716], [3.629, 9.39, 5.779], [10.037, 2.77, 5.635]], "O": [[4.662, 4.711, 7.255], [7.652, 5.203, 7.002], [10.109, 8.155, 3.728], [9.093, 5.607, 3.725], [10.608, 3.775, 2.059], [4.564, 8.666, 4.527], [7.558, 3.767, 9.518], [4.928, 8.804, 9.196], [10.295, 10.017, 5.76], [3.991, 1.765, 1.945], [3.658, 6.434, 9.154], [3.739, 3.572, 9.621], [5.864, 7.646, 6.618], [1.254, 6.731, 8.254], [2.497, 10.543, 5.22], [10.198, 10.441, 8.367], [8.892, 2.686, 4.207], [1.152, 4.452, 10.294], [2.144, 8.568, 10.139], [9.309, 0.807, 1.332], [1.461, 1.061, 0.919], [6.707, 1.684, 2.744], [8.655, 9.281, 10.332], [4.975, 10.315, 6.71], [6.076, 2.907, 0.398], [5.655, 5.723, 5.197], [8.673, 7.836, 1.793], [6.37, 8.179, 0.234], [8.408, 1.255, 9.517], [5.71, 5.537, 0.474], [10.638, 4.353, 5.659], [2.007, 7.864, 2.38], [3.672, 0.748, 9.943], [3.255, 3.661, 4.991], [10.78, 6.498, 1.158], [3.834, 6.194, 3.471], [8.114, 10.607, 4.166], [7.425, 9.737, 7.781], [6.512, 0.287, 10.754], [0.284, 9.438, 1.261], [0.273, 0.539, 3.463], [3.023, 8.463, 7.096], [0.228, 2.367, 8.653], [2.263, 5.18, 1.873], [5.714, 1.784, 8.395], [1.969, 4.136, 7.636], [9.899, 5.088, 8.366], [3.904, 9.861, 1.037], [5.164, 4.222, 2.81], [10.107, 7.048, 6.084], [0.856, 1.908, 5.767], [3.569, 1.908, 7.125], [1.261, 6.145, 4.183], [9.194, 7.592, 8.543], [6.351, 1.825, 5.49], [6.338, 6.302, 8.802], [6.346, 6.894, 3.014], [9.016, 1.933, 6.797], [8.232, 5.98, 10.467], [4.127, 7.186, 0.886], [7.743, 8.077, 4.706], [7.781, 4.203, 1.857]], "Si": [[2.278, 6.336, 3.003]]}}, "structure_relaxed_by_dft": {"cubic_cell_side_angstrom": 10.766, "positions_angstrom": {"Al": [[8.1, 7.017, 3.233], [5.241, 6.961, 10.083], [3.107, 0.758, 0.848], [2.579, 7.811, 8.605], [4.432, 4.718, 4.379], [5.382, 9.66, 10.699], [5.893, 7.513, 4.714], [8.247, 0.119, 0.194], [5.268, 1.281, 6.679], [10.448, 5.938, 4.816], [9.112, 4.018, 2.87], [5.05, 6.072, 2.055], [8.041, 5.337, 8.699], [2.323, 2.961, 6.201], [5.806, 9.029, 7.67], [0.524, 4.057, 8.769], [6.799, 2.046, 9.753], [10.513, 7.977, 2.0], [8.035, 7.67, 0.204], [0.83, 0.169, 5.04]], "Ge": [[6.046, 5.853, 6.98], [3.426, 4.853, 8.436], [3.947, 2.023, 8.873], [10.43, 6.654, 7.689], [2.815, 8.379, 0.897], [8.889, 9.295, 8.549], [0.136, 0.332, 1.773], [7.146, 4.551, 0.305], [0.718, 4.892, 1.105], [7.471, 1.415, 4.241], [9.704, 1.338, 8.304], [5.418, 2.639, 2.03], [9.131, 9.224, 4.723], [3.634, 9.38, 5.751], [10.018, 2.769, 5.624]], "O": [[4.676, 4.694, 7.249], [7.658, 5.185, 6.984], [10.111, 8.137, 3.729], [9.083, 5.592, 3.717], [10.592, 3.738, 2.059], [4.57, 8.662, 4.492], [7.55, 3.751, 9.492], [4.912, 8.79, 9.182], [10.275, 9.994, 5.779], [3.973, 1.762, 1.937], [3.664, 6.434, 9.132], [3.735, 3.574, 9.612], [5.853, 7.645, 6.598], [1.268, 6.714, 8.224], [2.493, 10.535, 5.207], [10.21, 10.423, 8.366], [8.87, 2.682, 4.196], [1.162, 4.453, 10.277], [2.122, 8.553, 10.108], [9.263, 0.81, 1.36], [1.439, 1.088, 0.936], [6.697, 1.662, 2.722], [8.641, 9.278, 10.323], [4.972, 10.308, 6.693], [6.061, 2.903, 0.388], [5.665, 5.711, 5.177], [8.672, 7.823, 1.788], [6.366, 8.169, 0.23], [8.397, 1.248, 9.51], [5.688, 5.529, 0.461], [10.622, 4.355, 5.655], [1.99, 7.841, 2.379], [3.639, 0.737, 9.919], [3.258, 3.654, 4.976], [0.005, 6.472, 1.173], [3.838, 6.193, 3.469], [8.081, 10.576, 4.196], [7.416, 9.724, 7.777], [6.486, 0.292, 10.73], [0.299, 9.432, 1.276], [0.236, 0.54, 3.486], [3.02, 8.443, 7.06], [0.241, 2.362, 8.644], [2.271, 5.151, 1.894], [5.695, 1.778, 8.376], [1.97, 4.125, 7.614], [9.886, 5.074, 8.359], [3.883, 9.848, 1.033], [5.154, 4.218, 2.795], [10.077, 7.053, 6.079], [0.855, 1.905, 5.768], [3.549, 1.906, 7.109], [1.265, 6.136, 4.196], [9.195, 7.582, 8.553], [6.321, 1.849, 5.465], [6.345, 6.303, 8.782], [6.339, 6.878, 2.992], [8.994, 1.929, 6.784], [8.218, 5.966, 10.454], [4.115, 7.183, 0.876], [7.734, 8.045, 4.691], [7.762, 4.196, 1.86]], "Si": [[2.28, 6.322, 3.013]]}}, "run_times": ["melt and quench on the learned potential PET-MAD-S 1.6, 6 runs (98 to 101 atoms): 3,517 to 4,672 s each on 4 vCPUs (AMD EPYC, Intel Xeon).", "r²SCAN+rVV10 relaxation in VASP, 6 runs (98 to 101 atoms): 454 to 1,153 s each on 16 vCPUs (AMD EPYC, Intel Xeon).", "r²SCAN response to a field in VASP, 4 runs (98 to 101 atoms): 627 to 1,432 s each on 16 vCPUs (AMD EPYC, Intel Xeon).", "r²SCAN+rVV10 force constants in VASP, 4 runs (98 to 101 atoms): 671 to 963 s each on 16 vCPUs (AMD EPYC, Intel Xeon).", "r²SCAN+rVV10 elastic constants in VASP, 6 runs (98 to 101 atoms): 1,191 to 2,549 s each on 16 vCPUs (AMD EPYC, Intel Xeon).", "HSE06 levels in VASP, 4 runs (98 to 101 atoms): 149 to 208 s each on 16 vCPUs (AMD EPYC, Intel Xeon).", "r²SCAN optical spectrum in VASP, 4 runs (98 to 101 atoms): 428 to 533 s each on 16 vCPUs (AMD EPYC, Intel Xeon)."]}